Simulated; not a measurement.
{"formula": "CaLa2S2F4", "space_group": "I4/mmm", "property": "effective masses", "method": {"name": "r²SCAN without spin–orbit coupling or phonons, as the bare bands' conductivity masses, averaged over each edge's carriers at 300 K", "program": "The DFT code and BoltzTraP2 26.3.1", "known_error": "In our tests against HSE06 with spin–orbit coupling, r²SCAN's mean masses were 8% off for the electrons of 12 semiconductors and 13% off for the holes of nine, which were mostly too light."}, "notes": ["A carrier's mass is the harmonic mean over directions.", "The distance to the next band is the least at one k-point, among the states within 0.1 eV of the edge.", "Spin–orbit coupling splits a degenerate valence top, and can make the holes' density-of-states mass lighter.", "Coordinates of k are in the reciprocal axes of the conventional cell.", "The remaining notes are on the crystal's structure and ground state.", "The gap in r²SCAN is typically 20 to 30% too narrow, by our tests."], "structure": {"cell": {"a": 3.995, "c": 19.458}, "sites": [["Ca", "2a", 0, 0, 0], ["La", "4e", 0, 0, 0.3482], ["S", "4e", 0, 0, 0.1956], ["F", "8g", 0, 0.5, 0.0675]], "relaxed_in": "r²SCAN", "starting_structure": "a calculated one, made by putting other elements into a structure from the Materials Project or the Crystallography Open Database and relaxing it with the learned potential PET-OMat"}, "values": {"electron_mass_mₑ": 0.59, "electron_masses_by_direction_mₑ": {"in the ab plane": 0.42, "along c": 2.7}, "electron_density_of_states_mass_mₑ": 0.73, "effective_density_of_conduction_states_at_300_K_per_cm3": 1.6e+19, "conduction_bottom_at": "zone-boundary point k = (0, 0, 1)", "distance_to_the_next_conduction_band_eV": 0.61, "hole_mass_mₑ": 0.83, "hole_masses_by_direction_mₑ": {"in the ab plane": 0.56, "along c": 30}, "hole_density_of_states_mass_mₑ": 3.5, "effective_density_of_valence_states_at_300_K_per_cm3": 1.7e+20, "valence_top_at": "zone-boundary point k = (0, 0, 1)", "distance_to_the_next_valence_band_eV": 0.0}, "ground_state": {"method": "r²SCAN", "program": "dft", "energy_above_hull_meV_per_atom": 5, "magnetic_order": "none"}, "notes_on_the_results": {"notes": ["Two bands meet at the valence top."]}, "run_times": {"this_property": ["r²SCAN single point with band energies, 2 runs (9 atoms, 64 k-points): 8 s (bands at 1 k-point) and 11 s (bands at 60 k-points) on 4 vCPUs (AMD EPYC).", "r²SCAN single point with band energies, 5 runs (9 atoms, 64 k-points): from 8 s (bands at 259 k-points) to 11 s (bands at 320 k-points) on 16 vCPUs (AMD EPYC), summing to 48 s.", "BoltzTraP2, band interpolation and Boltzmann transport (9 atoms, 4 bands, 770 irreducible k-points): 41 s on 4 vCPUs (AMD EPYC).", "Together these used 17 vCPU-minutes."]}}